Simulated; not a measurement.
{"formula": "La2ZnIn2", "space_group": "C2/m", "property": "magnetic moments under pressure", "method": {"name": "r²SCAN, from cells of slightly less and more volume with the shape and atoms relaxed, at 0 K", "program": "dft", "known_error": "In our tests of r²SCAN on three strongly magnetic metals, the net moment's fall with pressure was within 12% of the measured one in two of them, but three times too small in YFe₂, and in 29 crystals whose d ln m/d ln V was 1 or more, another meta-GGA found no magnetic order in half, and typically differed by a factor of two in the rest."}, "caution": "The crystal's structure or ground state is in some doubt; see the notes after the results.", "values": {"log_moment_slope_with_log_volume": -0.14, "hydrostatic_bulk_modulus_GPa": 53.4}, "structure": {"cell": {"a": 11.498, "b": 4.836, "c": 11.52, "beta": 117.84}, "sites": [["La", "4i", 0.0226, 0, 0.3377], ["La", "4i", 0.1801, 0, 0.0928], ["Zn", "4i", 0.2732, 0, 0.6525], ["In", "4i", 0.3539, 0, 0.434], ["In", "4i", 0.4876, 0, 0.1254]], "relaxed_in": "r²SCAN", "starting_structure": "a calculated one from the Alexandria database"}, "ground_state": {"method": "r²SCAN", "program": "dft", "energy_above_hull_meV_per_atom": 26, "magnetic_order": "ferromagnetic", "kind_of_order_is_decided_in_this_method": false}, "notes_on_the_results": {"notes": ["With 2% less and more volume (steps of 0.02 in ln V), and the shape and atoms relaxed, in the same magnetic order, the pressure changes by +1.12 and −1.02 GPa, which is a bulk modulus of 53.4 GPa. Each 1% of volume changes a by 0.39%, b by 0.27% and c by 0.39%, and the angles too.", "The integral of the spin density's size, which is 0.11 μB per atom, changes by +0.13% when squeezed and by −0.44% when stretched, so d ln m/d ln V is −0.14. The net moment changes by +0.001 and −0.002 μB per formula unit.", "The remaining notes are on the crystal's structure and ground state.", "The magnetic order is undecided, since a rougher run with opposed spins, which are slight within the atomic spheres, ended near or below parallel spins and wasn't followed up. DFT often gives a metal weak moments that the real one lacks, so this one's may not be real."]}, "run_times": {"this_property": ["r²SCAN relaxation in a fixed cell, 7 runs (10 atoms, 300 k-points, spin-polarised): from 31 s (3 steps) to 2.5 min (5 steps) on 16 vCPUs, summing to 8.7 min."]}}